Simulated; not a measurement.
{"formula": "ScTiSb", "space_group": "I4/mmm", "property": "orbital make-up of the electronic states", "method": {"name": "r²SCAN, with Löwdin's projections of the states", "program": "our DFT code", "known_error": "In our tests on 61 crystals, our DFT code and VASP agreed within 0.05 eV on a centre and 1 point on a share nine times in ten, but another choice of orbitals often changes a share by 10 to 60% of itself, and typically moves a centre by 0.1 eV, or by 0.3 for an early metal's d and 0.7 for a metal's p."}, "notes": ["Our DFT code projects the states on free atoms' orbitals, made orthogonal by Löwdin's method, and our own script averages over energy, so counts and shares are approximate.", "A shell's centre is the mean energy of the middle 80% of its filled states, over all its element's atoms, and its marks are the means around their 10% and 90% points. Its count includes its share of the bonds, so a formally empty shell has one too.", "Energies are from the Fermi level, and states are counted down to −17 eV. A shell may have gaps between its marks, so its centre is a mean and needn't be a level. Weight in a distant band can pull a mark far out, and the centre too.", "Densities of states are of both spins, and are converged to about 5%, except beside narrow peaks and in dips. Those at the Fermi level are averaged over about 0.1 eV, so beside a steep edge they take in its tail.", "The rest of the states lies in shells that aren't named, such as most elements' outer s, or in no orbital, as between the atoms. Most metals' empty p shells aren't projected on, so their neighbours' counts and shares take in part of that weight.", "The d shell of Sc is wide enough to take in part of the neighbours' states, so its weight in the filled states and at the Fermi level can be too high.", "These states are calculated without spin–orbit coupling, which would split Sb 5p.", "The remaining notes are on the crystal's structure and ground state.", "r²SCAN can give a metal moments that are too large, or that the real one lacks, and can choose the wrong order."], "caution": "The crystal's structure or ground state is in some doubt; see the notes after the results.", "structure": {"cell": {"a": 4.086, "c": 15.28}, "sites": [["Sc", "4e", 0, 0, 0.1715], ["Ti", "4c", 0, 0.5, 0], ["Sb", "4e", 0, 0, 0.365]], "relaxed_in": "r²SCAN", "starting_structure": "a calculated one from the Open Quantum Materials Database"}, "values": {"filled_shells": {"Sc 3d": {"electrons_per_atom": 2.0, "centre_eV": -1.73, "lower_mark_eV": -5.6, "upper_mark_eV": -0.2}, "Ti 3d": {"electrons_per_atom": 3.0, "centre_eV": -1.32, "lower_mark_eV": -3.7, "upper_mark_eV": -0.3}, "Sb 5s": {"electrons_per_atom": 1.5, "centre_eV": -10.2, "lower_mark_eV": -10.8, "upper_mark_eV": -8.5}, "Sb 5p": {"electrons_per_atom": 4.0, "centre_eV": -3.48, "lower_mark_eV": -5.0, "upper_mark_eV": -2.1}}, "states_at_the_fermi_level_per_eV_per_atom": 0.67, "mean_states_per_eV_per_atom_in_ranges_from_the_fermi_level": {"−1.5 to 0 eV": 0.79, "−0.3 to 0 eV": 0.86, "0 to 0.3 eV": 0.59, "0 to 1.5 eV": 0.75}, "shares_at_the_fermi_level_percent": {"Sc 3d": 46, "Ti 3d": 44, "Sb 5p": 3, "the rest": 7}, "states_at_the_fermi_level_per_eV_per_atom_of_its_element": {"Sc 3d": 0.92, "Ti 3d": 0.9, "Sb 5s": 0.003, "Sb 5p": 0.054}}, "ground_state": {"method": "r²SCAN", "program": "our DFT code", "energy_above_hull_meV_per_atom": 10, "magnetic_order": "antiferromagnetic"}, "notes_on_the_results": {"notes": ["Within 1.5 eV of the Fermi level the density of states, per eV and atom and averaged over about 0.1 eV, is highest (1.23) at the upper end of that range. Within 1.5 eV of the Fermi level it is lowest (0.40) at −1.15 eV.", "The remaining notes are on the crystal's structure and ground state.", "The crystal lies 10 meV per atom above another structure of this formula, one from Alexandria in space group P4/nmm.", "In its magnetic order, a distortion strains the crystal by up to 0.3%, which is averaged out in the structure that is given."]}, "run_times": {"this_property": ["Our DFT code, r²SCAN single point with density of states (12 atoms, 294 k-points, 12×12×12 k-mesh for the density of states, spin-polarised): 2.7 min on 16 vCPUs (Intel Xeon)."]}}